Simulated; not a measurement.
{"formula": "CsAg2MoBr8", "space_group": "P-1", "property": "orbital make-up of the electronic states", "method": {"name": "r²SCAN+U+rVV10 (U = 2.7 eV on Mo), with Löwdin's projections of the states", "program": "our DFT code", "known_error": "In our tests on eleven compounds of Cr to Ni, VASP's U, which acts on other orbitals than our DFT code's, gave the d states 1 to 9 points more of the valence edge, in one made the lowest empty state another band's, and moved the d states' centre up by up to 0.4 eV and the anion's p down by up to 0.6 in the five where those were compared, while another choice of orbitals often changes a share by 10 to 60% of itself."}, "notes": ["Our DFT code projects the states on free atoms' orbitals, made orthogonal by Löwdin's method, and our own script averages over energy, so counts and shares are approximate.", "A shell's centre is the mean energy of the middle 80% of its filled states, over all its element's atoms, and its marks are the means around their 10% and 90% points. Its count includes its share of the bonds, so a formally empty shell has one too.", "Energies are from the valence-band top, and states are counted down to −12 eV, or −17 for Cs 5p, Mo 4d and Br 4p. A shell may have gaps between its marks, so its centre is a mean and needn't be a level. Weight in a distant band can pull a mark far out, and the centre too.", "The U lowers the filled states of the shell that it acts on and raises the empty ones, so these figures depend on its size.", "The shares of the highest filled and the lowest empty state are means over any states that are degenerate with them. Those within 0.3 eV can differ, since a flatter band nearby can outweigh that state.", "The rest of the states lies in shells that aren't named, such as most elements' outer s, or in no orbital, as between the atoms. Most metals' empty p shells aren't projected on, so their neighbours' counts and shares take in part of that weight.", "The empty d shell of Cs isn't projected on, so the other atoms' shares take in part of that weight.", "These states are calculated without spin–orbit coupling, which would split Br 4p and Cs 5p.", "The remaining notes are on the crystal's structure and ground state.", "r²SCAN+U+rVV10 can choose the wrong magnetic order, or give one to a crystal that really has none."], "caution": "The crystal's structure or ground state is in some doubt; see the notes after the results.", "structure": {"cell": {"a": 6.582, "b": 6.869, "c": 8.974, "alpha": 73.71, "beta": 81.04, "gamma": 88.28}, "sites": [["Cs", "1a", 0, 0, 0], ["Ag", "2i", 0.5715, 0.5063, 0.7821], ["Mo", "1g", 0, 0.5, 0.5], ["Br", "2i", 0.1185, 0.5266, 0.7603], ["Br", "2i", 0.2737, 0.777, 0.338], ["Br", "2i", 0.2729, 0.2214, 0.4747], ["Br", "2i", 0.4887, 0.2318, 0.0555]], "relaxed_in": "r²SCAN+U+rVV10 (U = 2.7 eV on Mo)", "starting_structure": "a calculated one from the Alexandria database"}, "values": {"filled_shells": {"Cs 5p": {"electrons_per_atom": 6.0, "centre_eV": -7.14, "lower_mark_eV": -7.2, "upper_mark_eV": -7.1}, "Ag 4d": {"electrons_per_atom": 9.6, "centre_eV": -3.49, "lower_mark_eV": -4.7, "upper_mark_eV": -1.7}, "Mo 4d": {"electrons_per_atom": 4.6, "centre_eV": -2.67, "lower_mark_eV": -5.6, "upper_mark_eV": -0.5}, "Br 4p": {"electrons_per_atom": 5.4, "centre_eV": -2.13, "lower_mark_eV": -4.2, "upper_mark_eV": -0.6}}, "shares_within_0.3_eV_of_the_valence_band_top_percent": {"Br 4p": 71, "Ag 4d": 16, "Mo 4d": 11, "the rest": 2}, "shares_within_0.3_eV_of_the_conduction_band_bottom_percent": {"Br 4p": 70, "Ag 4d": 27, "Mo 4d": 1, "the rest": 1}, "shares_of_the_highest_filled_state_percent": {"Br 4p": 66, "Mo 4d": 23, "Ag 4d": 10, "the rest": 1}, "shares_of_the_lowest_empty_state_percent": {"Br 4p": 69, "Ag 4d": 28, "Mo 4d": 1, "the rest": 2}, "other_spins_edge_below_the_valence_band_top_eV": 0.06, "other_spins_edge_above_the_conduction_band_bottom_eV": 0.01, "top_and_bottom_have_opposite_spins": false}, "ground_state": {"method": "r²SCAN+U+rVV10", "program": "our DFT code", "energy_above_hull_meV_per_atom": 62, "magnetic_order": "ferromagnetic"}, "notes_on_the_results": {"notes": ["The highest energy at which Cs 5p holds most of the states is −7.06 eV, and the next band begins 1.90 eV above that.", "The remaining notes are on the crystal's structure and ground state.", "The crystal's relaxation moved far from the starting structure.", "The electrons with a U may settle in several states, and this is the lowest that a search found in this cell.", "The gap in r²SCAN+U+rVV10 may be too narrow, but a U on Mo or W can also open a gap in a crystal that is really a metal."]}, "run_times": {"this_property": ["Our DFT code, r²SCAN+U+rVV10 single point with density of states (12 atoms, 100 k-points, 567-point k-mesh for the density of states, spin-polarised): 5.1 min on 16 vCPUs (Intel Xeon)."]}}